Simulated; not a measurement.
{"formula": "Ti2Cr4Zn3C3", "space_group": "C2/c", "property": "magnetic ground state among collinear orders", "method": {"name": "r²SCAN", "program": "dft", "known_error": "On metals of V to Ni other than oxides and halides in our tests, it told rightly whether a magnet has a net moment or is an antiferromagnet in 82 of 96, made strong magnets' net moments 14% too large on average, and gave moments to 13 of 22 that have no magnetic order. Its competing phases and elements may have used any of our builds. Put on one zero, their energies agreed within 0.13 meV per atom in nine of ten, but about one magnetic run in fifty ended in another state."}, "notes": ["The moments are spins alone, and a site's is that within a sphere whose radius is about 0.4 of its atom's shortest bond.", "A label such as Cr1 counts that element's sites, in the structure's order.", "r²SCAN puts the magnetic metals Cr, Fe and Co too low in energy beside many of their compounds, so one that has been made can seem unstable, most of all where that element is among its competing phases.", "Plain r²SCAN's moments in the antiferromagnetic metals that we tested were about right where the measured ones are large, but 1 to 2 μB too high where those are about 2 μB or less. Plain r²SCAN also gives moments, small or large, to many metals that have no magnetic order."], "caution": "Some of these results are doubtful; see the notes after them.", "values": {"magnetic_order": "antiferromagnetic", "kind_of_order_is_decided_in_this_method": true, "net_moment_μB_per_formula_unit": 0.0, "site_moments_μB": {"Ti": [0.1, -0.1], "Cr1": [1.49, -1.49], "Cr2": [1.5, -1.5]}, "list_of_orders": [{"order": "the ground state's order (spins opposed in all of the Cr1–Cr1 pairs at 2.59 Å, all of the Cr2–Cr2 pairs at 2.59 Å, all of the Cr1–Cr2 pairs at 2.60 Å, none at 4.40 Å and none of the Cr2–Cr2 pairs at 5.27 Å)", "energy_meV_per_magnetic_atom": -45}, {"order": "spins opposed in all of the Cr1–Cr1 pairs at 2.59 Å, all of the Cr2–Cr2 pairs at 2.59 Å, all of the Cr1–Cr2 pairs at 2.60 Å, all at 4.40 Å and all of the Cr2–Cr2 pairs at 5.27 Å", "energy_meV_per_magnetic_atom": -34}, {"order": "spins opposed in half of the Cr1–Cr1 pairs at 2.59 Å, half of the Cr2–Cr2 pairs at 2.59 Å, half of the Cr1–Cr2 pairs at 2.60 Å, half at 4.40 Å and half of the Cr2–Cr2 pairs at 5.27 Å", "energy_meV_per_magnetic_atom": -22}, {"order": "parallel spins (1.1 μB on Cr)", "energy_meV_per_magnetic_atom": 0}]}, "structure": {"cell": {"a": 8.82, "b": 5.091, "c": 13.13, "beta": 103.1}, "sites": [["Ti", "8f", 0.0476, 0.081, 0.9006], ["Cr", "8f", 0.1094, 0.4125, 0.0774], ["Cr", "8f", 0.226, 0.4186, 0.4226], ["Zn", "4e", 0, 0.459, 0.25], ["Zn", "8f", 0.2291, 0.1448, 0.2509], ["C", "4c", 0.25, 0.25, 0], ["C", "8f", 0.0826, 0.2479, 0.5]], "relaxed_in": "r²SCAN", "starting_structure": "a calculated one from the Open Quantum Materials Database"}, "ground_state": {"method": "r²SCAN", "program": "dft", "energy_above_hull_meV_per_atom": 85}, "notes_on_the_results": {"notes": ["By their coarse meshes of k-points, the list's energies can be several meV off.", "Spins are opposed in all of the Cr2–Cr2 pairs at 2.62 Å and in all of the Cr1–Cr1 pairs at 2.62 Å. The spins form (001) layers 2.0 to 4.4 Å apart, two up and two down.", "This is the lowest state found from 58 collinear starts. The list's distances and energies, per Cr, are from rougher runs with fewer k-points, on the structure relaxed from parallel spins. With the two compared states relaxed and with the full k-points, this state lies 61 meV per Cr below parallel spins. The list leaves out further states, from −0.1 up."]}}